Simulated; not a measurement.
{"fragment": "SiF4", "formula": "SiF4", "face": "Mo(321)", "about": "Part of a network of reactions for the thermal atomic layer deposition of Mo on itself. The slab was cut from the crystal at rev-vdW-DF2's lattice (a = 3.149 Å), and is 8.2 Å thick, with its lowest 45% of atoms held. It has narrow (110) terraces, between close-packed steps. In rev-vdW-DF2's tests of this slab with Cl, CO and an adatom, a finer k-mesh than the energies' moved an energy of adsorption by up to 0.02 eV (0.9%), a wider cell (where the site was the same) by 0.010 eV (0.5%), and more held layers by 0.007 eV (0.4%), where the percentages are of those energies' mean size.", "method": "Plane-wave PAW DFT. rev-vdW-DF2 made the structures and vibrations, from starts that learned potentials proposed, and r²SCAN+rVV10, optB88-vdW and RPBE are single points on those structures. optB88-vdW is close kin to rev-vdW-DF2, so their agreement shows little, and RPBE has no dispersion, so it binds large fragments too weakly. A star marks what is adsorbed. Each fragment is alone in its cell on a clean face, where a film that grows is crowded and rough. Energies are electronic, with no zero-point energy unless they say so. The slab is Mo66, with its lowest 30 atoms held, in a cell of 1.11 nm² by 27.5 Å, with a dipole correction. Its k-mesh is 2×2 shifted for structures and 3×3 for energies, which are extrapolated from a Gaussian smearing of 0.2 eV. Each energy had a search for lower electronic states. rev-vdW-DF2's also tested for a magnet, and the other methods have spin only where it found one. Free molecules and solids were relaxed in rev-vdW-DF2 too, in cells and meshes of their own, and each method has one cutoff for them and the slab. Atoms count as bonded within 1.22 times the sum of their covalent radii plus 0.1 Å, and hollows of different stacking aren't told apart. Wavenumbers are with the slab held still, so by the reduced mass the stretch of a bond to one of its atoms is too low, by up to about half where that atom is much the lighter.", "search": "The learned potential PET-MAD relaxed 112 starts, which were made by bringing the free molecule down onto the face, so a form that lies behind a barrier isn't among them. It then tried 96 changes to the lowest. Another learned potential relaxed 144 more starts. DFT relaxed 5 of the proposed structures.", "known_errors": ["Against 9 binding energies of H, O and small molecules on Ru, Rh and Ir, derived from measurements, the mean absolute error was 0.33 eV (29% of the mean size) in rev-vdW-DF2, 0.49 (43%) in r²SCAN+rVV10, 0.33 (29%) in optB88-vdW and 0.29 (25%) in RPBE. In rev-vdW-DF2, all of them were too strong. RPBE's error is mostly that of NH₃ and two alkanes, which it binds too weakly or not at all. In rev-vdW-DF2, 7 differences between them of over 0.2 eV (0.61 on average) were 25% off, and 100% had the right sign. So rev-vdW-DF2 missed our pass mark (0.2 eV and 25%, with differences under 50% off and 85% right in sign). Trends between faces are barely tested. No measured case had a halogen, a precursor or a large ligand, or was on Mo or a compound.", "A random 75 early fragments were searched again, about three times as hard and from another seed. In rev-vdW-DF2 that found a state over 0.1 eV lower (3% of a mean formation energy) in 6 of them, by at most 0.8 eV. The larger ones among them had had about 50 to 65 starts on PET-MAD, where later ones have 112."], "adsorption_energy_eV": {"reaction": "SiF4(g) → SiF4*", "rev-vdW-DF2": -0.28, "r²SCAN+rVV10": -0.43, "optB88-vdW": -0.35, "RPBE": 0.13, "range": "0.56 eV, 188% of their mean size (0.15 eV without RPBE)", "signs": "differ, but only by RPBE's"}, "formation_energy_eV": {"reaction": "4 HF(g) + SiH4(g) → SiF4* + 4 H2(g)", "rev-vdW-DF2": -5.43, "r²SCAN+rVV10": -5.97, "optB88-vdW": -5.71, "RPBE": -4.5, "range": "1.47 eV, 27% of their mean size (0.54 eV without RPBE)", "signs": "agree"}, "desorption": {"about": "Whole, by detailed balance with an ideal gas, assuming that every collision sticks with no barrier, on 15 sites a nm². It may react sooner. The adsorbate's atoms vibrate harmonically on a rigid slab, with imaginary modes and those under 50 cm⁻¹ raised to that, which understates the entropy of what is loosely bound.", "°C": [200, 300, 400], "rev-vdW-DF2_zero_point_change_on_adsorbing_eV": 0.01, "free_energy_of_adsorption_at_10_Pa_eV": {"rev-vdW-DF2": [0.79, 1.0, 1.21], "r²SCAN+rVV10": [0.64, 0.85, 1.05], "optB88-vdW": [0.72, 0.92, 1.13]}, "log10_rate_constant_per_s": {"rev-vdW-DF2": [12.3, 12.7, 12.9], "r²SCAN+rVV10": [10.7, 11.3, 11.7], "optB88-vdW": [11.5, 12.0, 12.3], "range": [1.6, 1.4, 1.2]}, "unbound_at_this_structure_or_too_weakly_bound_for_a_rate_in": ["RPBE"]}, "in_rev-vdW-DF2": {"bonded": "no bond to the slab", "bonds_to_the_slab_Å": "none, and the nearest contact is 2.83 Å", "own_bonds_Å": {"F1–Si2": 1.57, "Si2–F3": 1.59, "Si2–F4": 1.57, "Si2–F5": 1.58}, "bader_charge_e": -0.12, "bader_charges_e": {"F1": -0.86, "Si2": 3.31, "F3": -0.87, "F4": -0.83, "F5": -0.87}, "work_function_eV": {"clean": 4.45, "with_it": 4.25}, "largest_move_of_a_slab_atom_Å": 0.04, "wavenumbers_cm-1": "16 23 36 38 48 61 242 244 336 355 361 735 929 964 988", "structure_Å": "F1 0.00 0.00 2.70; Si2 -1.05 -1.08 3.15; F3 -0.66 -2.51 2.60; F4 -1.08 -1.15 4.72; F5 -2.50 -0.71 2.64"}, "run_times": ["a search for a fragment's poses with the learned potential PET-MAD (71 atoms): 513 s on 16 vCPUs (AMD EPYC).", "relaxations with a learned potential, and not DFT (71 atoms): 21 s on one shared H100.", "rev-vdW-DF2 relaxation of a slab, 6 runs (66 to 71 atoms): 29 to 410 s each on 16 vCPUs (AMD EPYC, Intel Xeon).", "rev-vdW-DF2 single point on a slab, with a search for lower electronic states, 3 runs (66 to 71 atoms): 27 to 440 s each on 16 vCPUs (AMD EPYC).", "r²SCAN+rVV10 single point on a slab, with a search for lower electronic states, 2 runs (66 to 71 atoms): 148 to 185 s each on 16 vCPUs (AMD EPYC).", "optB88-vdW single point on a slab, with a search for lower electronic states, 2 runs (66 to 71 atoms): 40 to 61 s each on 16 vCPUs (AMD EPYC, Intel Xeon).", "RPBE single point on a slab, with a search for lower electronic states, 2 runs (66 to 71 atoms): 35 to 70 s each on 16 vCPUs (AMD EPYC).", "rev-vdW-DF2 force constants of an adsorbate by finite differences in the DFT code (71 atoms): 1,799 s on 16 vCPUs (Intel Xeon)."]}